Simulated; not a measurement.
{"formula": "La8Cu2In", "space_group": "C2/m", "property": "optical response and colour of a metal", "method": {"name": "r²SCAN", "program": "dft", "known_error": "In our tests on 21 metals, its reflectance near 633 nm missed the measured one by 4 percentage points in the median, but by 19 to 28 in copper, TiN and AuAl₂, and in an earlier test by 38 in VN."}, "notes": ["The spectrum is that of independent particles, without local fields or spin–orbit coupling. The free electrons' damping isn't calculated, but taken as 0.1 eV. The transitions between bands are smeared by 0.1 eV, and their lifetimes, which would smooth peaks and dips, are left out.", "A reflectance is a flat surface's at normal incidence, and the colour is that of its mirror reflection in daylight. They and ε are means over polarisations. The film is free-standing and has that mean ε, and the sunlight is AM1.5G. The sphere is far smaller than the wavelength, and a value for a range is a mean over photon energy.", "r²SCAN misplaces the f levels of La, so the transitions from or to them are unreliable.", "The lowest plasmon is taken as the first energy at which ε₁ rises through zero with an ε₂ under 2, or under 5 if that zero is sharp. The strongest peak of energy loss can lie far higher. Over 8 eV ε₁ often grazes zero, so the plasmon can be many eV wide, and another zero could have counted. Its energy hasn't been tested against measurement."], "values": {"unscreened_plasma_energy_of_free_electrons_eV": 2.47, "least_unscreened_plasma_energy_over_polarisations_eV": 2.04, "polarisation_of_plasmon_and_onset": "in the direction in which the crystal conducts best", "lowest_plasmon_eV": 10.57, "interband_onset_eV": null, "reflectance_percent": {"450 nm": 62, "550 nm": 67, "633 nm": 66, "650 nm": 66}, "permittivity_at_633_nm": {"ε1": -11, "ε2": 23}, "interband_ε2": {"0.5 eV": 96, "0.75 eV": 65, "1 eV": 52, "1.25 eV": 42, "1.5 eV": 33, "2 eV": 22, "3 eV": 8.5, "5 eV": 5.0}, "plasmonic_quality_−ε1/ε2_at_633_nm": 0.47, "colour_CIELAB": {"L*": 85, "a*": -2, "b*": 4, "C*": 4}, "sunlight_absorbed_by_an_opaque_piece_percent": 33, "daylight_through_a_10_nm_film_percent": 22, "width_of_hyperbolic_range_eV": 0.0, "absorption_of_a_small_sphere_in_water_um2_per_um3": {"400 to 700 nm": 18, "700 to 1350 nm": 3.8}, "mean_interband_ε2_from_800_to_2500_nm": 54}, "structure": {"cell": {"a": 18.353, "b": 5.095, "c": 8.02, "beta": 114.72}, "sites": [["La", "4i", 0.0898, 0, 0.4684], ["La", "4i", 0.1828, 0, 0.9908], ["La", "4i", 0.3142, 0, 0.6952], ["La", "4i", 0.4589, 0, 0.2364], ["Cu", "4i", 0.3164, 0, 0.3355], ["In", "2a", 0, 0, 0]], "relaxed_in": "r²SCAN", "starting_structure": "a calculated one from the Alexandria database"}, "ground_state": {"method": "r²SCAN", "program": "dft", "energy_above_hull_meV_per_atom": 22, "magnetic_order": "none"}, "notes_on_the_results": {"notes": ["The free electrons' plasma energy is 2.47 eV (2.7 along b, 2.6 at 56° from c and 2.0 at 32° from a). The plasmon is given for light polarised in the direction in which the crystal conducts best. That polarisation's ε₁ first rises through zero at 0.69 eV, but with an ε₂ of 60 that is too damped to count as a plasmon. The lowest zero that is sharp, or has little loss, is the plasmon at 10.57 eV.", "For light polarised in the direction in which the crystal conducts best, the ε₂ of the transitions between bands is already over 1 at 0.3 eV, the lowest energy that is looked at, so no onset is given. A clear window, in which it stays under 1 just above the plasmon, is looked for only where the plasmon lies under 5 eV.", "At 633 nm, depending on the polarisation, the reflectance runs from 64 to 69%, a contrast of 5 points.", "The absorption of a small sphere of it in water has no strong, clear peak between 0.5 and 5 eV, but rises to 108 μm² per μm³ by 5 eV. The sphere's plasmon needs ε₁ near −3.5 and a small ε₂.", "From 0.69 eV to 1.03 eV, ε₁ is negative for one polarisation and positive for another, and that is the widest of several such stretches. But to count as hyperbolic it has to be larger in size than ε₂ in both, and no such range is 0.05 eV wide. Within that stretch it comes nearest at 0.83 eV, where ε is −15 + 68i at 13° from c and 3.4 + 54i along b."]}, "run_times": {"this_property": ["r²SCAN single point with independent-particle optics (11 atoms, 192 k-points, 96-point k-mesh for the optics, 260 bands, k·p interpolation between the k-points): 70 s on 16 vCPUs (AMD EPYC)."]}}